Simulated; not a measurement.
{"formula": "EuPt2", "space_group": "Fd-3m", "property": "surface energy and work function", "of": {"face": "(1 0 0)", "terminations": ["2 Pt, with Eu at 0.97 Å beneath it as cut", "Eu, with 2 Pt at 0.97 Å beneath it as cut"]}, "method": {"name": "r²SCAN on a slab", "program": "dft", "known_error": "In our r²SCAN tests on four faces of Fe and Ni, work functions were 0.25 to 1.0 eV too low, and Fe's mean surface energy matched measurement; other magnets' are untested."}, "notes": ["The slab was started in the crystal's magnetic order, and no other was tried at the face.", "The surface stress is rough: in our test on one face of a metal, it went from 0.8 to 1.9 N/m with the mesh and the thickness.", "The moments are sizes, for each element's outermost atoms, however deep those lie. Each is within a sphere whose radius is about 0.4 of its atom's shortest bond, so a change in that bond at the face changes the value by that alone.", "The cut breaks 33.3 Eu–Pt (3.21 Å), 13.3 Pt–Pt (2.74 Å) and 6.7 Eu–Eu (3.35 Å) bonds per nm², for the two new faces together.", "The slab's two sides differ, so its energy and stress are their means, and any pair of numbers is in the order of the terminations.", "The slab is bare and stoichiometric. A learned potential (PET-OMat) chose its cut and starting positions, from which r²SCAN relaxed it, with its middle held. A reconstruction may have been missed, and no other thickness was tried.", "The values leave out spin–orbit coupling.", "The remaining notes are on the crystal's structure and ground state.", "r²SCAN puts Eu's filled 4f levels too high, which narrows the gap of a compound of divalent Eu or closes it, and its volume can be 5% too small.", "r²SCAN can choose the wrong magnetic order in a metal."], "caution": "The crystal's structure or ground state is in some doubt; see the notes after the results.", "structure": {"origin_choice": 2, "cell": {"a": 7.744}, "sites": [["Eu", "8a", 0.125, 0.125, 0.125], ["Pt", "16d", 0.5, 0.5, 0.5]], "relaxed_in": "r²SCAN", "starting_structure": "a measured one from the Crystallography Open Database", "slab": {"atoms": 18, "thickness_A": 11.6, "surface_cell": {"a": 5.48, "b": 5.48, "gamma": 90.0}}}, "values": {"mean_surface_energy_J_per_m2": 1.46, "work_function_eV": [4.33, 2.57], "mean_tensile_surface_stress_averaged_over_directions_N_per_m": 1.8, "outer_atoms_move_out_from_slab_middle_A": [{"Pt": -0.2}, {"Eu": -0.02}], "moment_within_spheres_of_topmost_atoms_μB": [{"Eu": 6.76}, {"Eu": 6.96}], "their_moment_within_spheres_in_the_crystal_μB": [{"Eu": 6.82}, {"Eu": 6.82}]}, "ground_state": {"method": "r²SCAN", "program": "dft", "energy_above_hull_meV_per_atom": 0, "magnetic_order": "ferromagnetic"}, "notes_on_the_results": {"notes": ["Another cut of this face gives 1.38 J/m².", "Another cut of this face gives 1.41 J/m².", "The remaining notes are on the crystal's structure and ground state.", "Spin–orbit coupling takes the ground state's density of states at the Fermi level from 1.00 to 1.24 per eV per atom. So large a change may come from a sharp peak, and is then unreliable."]}, "run_times": {"this_property": ["The learned potential PET-OMat, first guess at the structure, which DFT may not use (6 atoms): 11 s on 4 vCPUs (Intel Xeon).", "The learned potential PET-OMat, screening and relaxations of candidate slabs, 3 runs (at most 96 atoms): from 26 s (1 face) to 90 s (7 faces) on 16 vCPUs, summing to 2.7 min.", "r²SCAN relaxation in a fixed cell, 7 runs (spin-polarised, cell with vacuum): from 58 s (18 atoms, 49 k-points, 4 steps) to 2.7 min (36 atoms, 28 k-points, 5 steps) on 16 vCPUs (AMD EPYC), summing to 11 min.", "r²SCAN single point, 10 runs (spin-polarised): from 55 s (12 atoms, 833 k-points) to 3.0 min (36 atoms, 60 k-points, cell with vacuum) on 16 vCPUs, summing to 18 min.", "r²SCAN single point, 3 runs (6 atoms, spin-polarised): from 1.9 min (1,500 k-points) to 3.5 min (1,680 k-points) on 4 vCPUs (AMD EPYC), summing to 7.5 min.", "Together these used 9.0 vCPU-hours.", "These runs were for 7 cuts of its faces together."]}}